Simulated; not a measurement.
{"fragment": "CF3C(O)2CHC(CF3)O", "formula": "C5HO3F6", "face": "Rh(100)", "about": "Part of a network of reactions for the thermal atomic layer deposition of Rh on itself. The slab was cut from the crystal at rev-vdW-DF2's lattice (a = 3.811 Å), and is 7.6 Å thick, with its lowest 60% of atoms held. In rev-vdW-DF2 its surface energy is 14% above that of the lowest face that was tried, (111). In rev-vdW-DF2's tests of this slab with Cl, CO and an adatom, a finer k-mesh than the energies' moved an energy of adsorption by up to 0.01 eV (0.6%), a wider cell (where the site was the same) by 0.007 eV (0.4%), and more held layers by 0.02 eV (1.1%), where the percentages are of those energies' mean size.", "method": "Plane-wave PAW DFT. rev-vdW-DF2 made the structures and vibrations, from starts that learned potentials proposed, and r²SCAN+rVV10, optB88-vdW and RPBE are single points on those structures. optB88-vdW is close kin to rev-vdW-DF2, so their agreement shows little, and RPBE has no dispersion, so it binds large fragments too weakly. A star marks what is adsorbed. Each fragment is alone in its cell on a clean face, where a film that grows is crowded and rough. Energies are electronic, with no zero-point energy unless they say so. The slab is Rh125, with its lowest 75 atoms held, in a cell of 1.82 nm² by 25 Å, with a dipole correction. Its k-mesh is 2×2 shifted for structures and 3×3 shifted for energies, which are extrapolated from a Gaussian smearing of 0.2 eV. Each energy had a search for lower electronic states. rev-vdW-DF2's also tested for a magnet, and the other methods have spin only where it found one. Free molecules and solids were relaxed in rev-vdW-DF2 too, in cells and meshes of their own, and each method has one cutoff for them and the slab. Atoms count as bonded within 1.22 times the sum of their covalent radii plus 0.1 Å, and hollows of different stacking aren't told apart. Wavenumbers are with the slab held still, so by the reduced mass the stretch of a bond to one of its atoms is too low, by up to about half where that atom is much the lighter.", "search": "The learned potential PET-MAD relaxed 112 starts, which were made by docking it at random sites. It then tried 96 changes to the lowest. Another learned potential relaxed 144 more starts. DFT relaxed 4 of the proposed structures.", "known_errors": ["Against 9 binding energies of H, O and small molecules on Ru, Rh and Ir, derived from measurements, the mean absolute error was 0.33 eV (29% of the mean size) in rev-vdW-DF2, 0.49 (43%) in r²SCAN+rVV10, 0.33 (29%) in optB88-vdW and 0.29 (25%) in RPBE. In rev-vdW-DF2, all of them were too strong. RPBE's error is mostly that of NH₃ and two alkanes, which it binds too weakly or not at all. In rev-vdW-DF2, 7 differences between them of over 0.2 eV (0.61 on average) were 25% off, and 100% had the right sign. So rev-vdW-DF2 missed our pass mark (0.2 eV and 25%, with differences under 50% off and 85% right in sign). Trends between faces are barely tested. No measured case had a halogen, a precursor or a large ligand, or was on Mo or a compound.", "A random 75 early fragments were searched again, about three times as hard and from another seed. In rev-vdW-DF2 that found a state over 0.1 eV lower (3% of a mean formation energy) in 6 of them, by at most 0.8 eV. The larger ones among them had had about 50 to 65 starts on PET-MAD, where later ones have 112."], "first_starts_that_became_something_else_on_PET-MAD": {"hfac* + O*": 25, "cyclo[C(CF3)(O)CH(C(CF3)(O))O]*": 6, "CF3C(O)CH(O)C(CF3)O*": 3, "CF3C(O)CHOC(CF3)O*": 2, "others": 1}, "formation_energy_eV": {"reaction": "3 H2O(g) + 5 CH4(g) + 6 HF(g) → CF3C(O)2CHC(CF3)O* + 15.5 H2(g)", "rev-vdW-DF2": 8.78, "r²SCAN+rVV10": 8.96, "optB88-vdW": 8.41, "RPBE": 12.64, "range": "4.23 eV, 44% of their mean size (0.55 eV without RPBE)", "signs": "agree"}, "in_rev-vdW-DF2": {"bonded": "O to 2 Rh (×2); C to 1 Rh (×2); O to 1 Rh", "bonds_to_the_slab_Å": {"O1–Rh(s)": [2.14, 2.15], "C2–Rh(s)": [2.46], "C3–Rh(s)": [2.08], "O6–Rh(s)": [2.06, 2.08], "O7–Rh(s)": [1.99]}, "own_bonds_Å": {"O1–C2": 1.34, "C2–C3": 1.45, "C3–C5": 1.54, "C5–O6": 1.44, "C5–O7": 1.37, "C5–C8": 1.57, "C8–F9": 1.35, "C8–F10": 1.34, "C8–F11": 1.35, "C2–C12": 1.54, "C12–F13": 1.35, "C12–F14": 1.35, "C12–F15": 1.35}, "bader_charge_e": -1.49, "bader_charges_e": {"O1": -0.99, "C2": 0.55, "C3": -0.09, "C5": 1.04, "O6": -0.91, "O7": -0.96, "C8": 1.78, "F9": -0.62, "F10": -0.62, "F11": -0.62, "C12": 1.76, "F13": -0.64, "F14": -0.64, "F15": -0.61}, "work_function_eV": {"clean": 5.37, "with_it": 5.76}, "d_band_centre_of_the_bonded_atoms_when_clean_eV": -1.69, "largest_move_of_a_slab_atom_Å": 0.15, "wavenumbers_cm-1": "46 54 60 65 65 89 117 136 161 185 200 264 295 330 333 370 391 442 459 476 500 512 538 549 579 593 636 675 707 739 796 849 923 964 1030 1053 1069 1096 1113 1130 1158 1188 1241 1326 3027", "poses_and_their_eV_above_it_on_the_structures_mesh": [["O to 2 Rh (×2); C to 1 Rh (×2); O to 1 Rh", 0.0], ["O to 2 Rh (×3); C to 1 Rh (×2)", 0.03], ["O to 1 Rh (×2); C to 1 Rh (×2); O to 2 Rh", 0.22]], "structure_Å": "O1 0.00 0.00 1.67; C2 -0.23 1.28 2.00; C3 -1.57 1.83 2.09; H4 -1.62 2.77 2.65; C5 -2.86 1.01 2.31; O6 -2.85 -0.24 1.60; O7 -3.94 1.79 2.00; C8 -3.00 0.60 3.81; F9 -1.98 -0.22 4.18; F10 -4.16 -0.05 4.03; F11 -2.96 1.69 4.61; C12 0.79 1.85 3.00; F13 0.76 3.20 3.06; F14 2.07 1.47 2.74; F15 0.49 1.39 4.24; Rh(s) -1.41 -0.53 0.13; Rh(s) 1.34 -0.44 0.07; Rh(s) -1.38 2.30 0.07; Rh(s) -4.18 -0.49 0.05; Rh(s) -4.12 2.27 0.08"}, "run_times": ["a search for a fragment's poses with the learned potential PET-MAD (140 atoms): 1,481 s on 16 vCPUs (AMD EPYC).", "relaxations with a learned potential, and not DFT (140 atoms): 44 s on one shared H100.", "rev-vdW-DF2 relaxation of a slab, 5 runs (125 to 140 atoms): 209 to 556 s each on 16 vCPUs (AMD EPYC, Intel Xeon).", "a run of the DFT code that needed more memory, 3 runs (125 to 140 atoms): 261 to 912 s each on 16 vCPUs (AMD EPYC, Intel Xeon).", "rev-vdW-DF2 single point on a slab, with a search for lower electronic states, 3 runs (125 to 140 atoms): 405 to 1,269 s each on 32 vCPUs (AMD EPYC, Intel Xeon).", "r²SCAN+rVV10 single point on a slab, with a search for lower electronic states, 2 runs (125 to 140 atoms): 561 to 610 s each on 16 vCPUs (AMD EPYC, Intel Xeon).", "optB88-vdW single point on a slab, with a search for lower electronic states, 2 runs (125 to 140 atoms): 151 to 253 s each on 16 vCPUs (AMD EPYC, Intel Xeon).", "RPBE single point on a slab, with a search for lower electronic states, 2 runs (125 to 140 atoms): 193 to 285 s each on 16 vCPUs (AMD EPYC, Intel Xeon).", "rev-vdW-DF2 single point on a slab, with a search for lower electronic states (125 atoms): 210 s on 16 vCPUs (Intel Xeon).", "rev-vdW-DF2 force constants of an adsorbate by finite differences in the DFT code, 3 runs (140 atoms): 1,577 to 4,651 s each on 16 vCPUs (Intel Xeon)."]}